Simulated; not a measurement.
{"formula": "MgTiNi2Sb2", "space_group": "I-42d", "property": "dielectric response", "method": {"name": "r²SCAN perturbation theory, at 0 K", "program": "dft"}, "notes": ["In our tests on crystals that have gaps under 1.5 eV and no Pb or Bi, the electronic permittivity was up to 40% off.", "The indices and the reflectance, at normal incidence, hold well below the gap and above the vibrations, and the polarisability is by Clausius and Mossotti's relation. A single permittivity is a mean over directions, and the single index and the reflectance follow from the mean electronic permittivity. The principal indices are listed lowest first, and the birefringence is their spread.", "Tensors have x along a and y in the plane of a and b, and a Born tensor is that of the atom at its site's listed position, with a row for each direction of the field.", "The listed frequencies are harmonic, at Γ and transverse, with each degenerate set given once. Stability away from Γ wasn't calculated.", "The static permittivity is for a cell that keeps its shape, so it leaves out any part from a piezoelectric strain.", "The values leave out spin–orbit coupling."], "caution": "Some of these results are doubtful; see the notes after them.", "structure": {"cell": {"a": 5.952, "c": 11.931}, "sites": [["Mg", "4a", 0, 0, 0], ["Ti", "4b", 0, 0, 0.5], ["Ni", "8d", 0.2689, 0.25, 0.125], ["Sb", "8c", 0, 0, 0.2468]], "relaxed_in": "r²SCAN", "starting_structure": "a calculated one from the Open Quantum Materials Database"}, "values": {"static_permittivity": 25.8, "electronic_permittivity": 20.2, "ionic_permittivity": 5.67, "refractive_index": 4.49, "principal_refractive_indices": [4.474, 4.499, 4.499], "birefringence": 0.026, "reflectance_below_the_gap": 0.404, "electronic_polarisability_Å3_per_formula_unit": 21.8, "static_permittivity_tensor": [[25.7, 0, 0], [0, 25.7, 0], [0, 0, 26.2]], "electronic_permittivity_tensor": [[20.2, 0, 0], [0, 20.2, 0], [0, 0, 20.0]], "born_charges_e": [{"site": "Mg", "mean": 2.2, "tensor": [[2.19, 0.05, 0], [-0.05, 2.19, 0], [0, 0, 2.22]]}, {"site": "Ti", "mean": 1.99, "tensor": [[2.02, -0.15, 0], [0.15, 2.02, 0], [0, 0, 1.92]]}, {"site": "Ni", "mean": -3.26, "tensor": [[-3.32, 0, 0], [0, -3.26, 0.27], [0, 0.85, -3.2]]}, {"site": "Sb", "mean": 1.17, "tensor": [[1.31, -0.13, 0], [-0.09, 1.05, 0], [0, 0, 1.13]]}], "infrared_active_frequencies_cm-1": [117, 123, 127, 175, 182, 194, 220, 222, 247, 252, 263, 268, 271, 279], "permittivity_that_each_adds": [0.0, 0.0, 0.01, 0.54, 1.02, 0.13, 0.02, 0.35, 0.25, 1.6, 0.67, 0.76, 0.08, 0.22], "other_optical_frequencies_cm-1": [121, 141, 141, 207, 209, 229, 242, 243, 278], "highest_polar_longitudinal_frequency_cm-1": 288}, "ground_state": {"method": "r²SCAN", "program": "dft", "energy_above_hull_meV_per_atom": 0, "magnetic_order": "none"}, "notes_on_the_results": {"notes": ["The k-mesh may be coarse for the vibrations. It wasn't refined further, since a small error in their forces would change the static permittivity by under 4%.", "The least direct gap is only 0.44 eV in r²SCAN, whose gaps are usually too narrow, so the electronic permittivity and the figures that grow with it may be too large. In our tests r²SCAN's ε∞ was 7% above measurement in GaAs, but 29% in Cu₂O, whose band edge has d states.", "Of the 5.67 that the ions add to the mean permittivity, 1.60 comes from the vibration at 252 cm⁻¹ (kinetic energy 66% Ti and 20% Ni), 1.02 from that at 182 cm⁻¹ (79% Ni and 13% Sb) and 0.76 from that at 268 cm⁻¹ (70% Mg and 24% Ni). The lowest vibration that adds 0.1 or more is at 175 cm⁻¹ (75% Ni and 12% Ti), and adds 0.54. The polar vibrations' mean frequency, weighted by what each adds and taken over inverse squares, is 223 cm⁻¹.", "The lowest optical vibration's kinetic energy is 84% Sb, and the highest one's 61% Mg, 21% Ni and 16% Sb.", "The remaining notes are on the crystal's structure and ground state.", "Without spin–orbit coupling, a narrow gap in r²SCAN of a compound of Sb, Te, Hg or Tl can be too wide as well as too narrow."], "on_the_method": {"known_error": "In our tests against measurements, in r²SCAN, electronic permittivities over 5, in transition metals' compounds, were typically 16% too high (12 crystals), and static ones from 20 to 40 were 16% off (20, mostly measured at room temperature)."}}, "run_times": {"this_property": ["r²SCAN DFPT Γ-point phonons, permittivity and Born charges with their ground state (12 atoms, 200 k-points, further k-points of its own for the field's response): 2.0 min on 16 vCPUs (AMD EPYC)."]}}